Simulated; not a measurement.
{"formula": "Gd2H2I3Br", "space_group": "P3m1", "property": "Mössbauer parameters", "of": {"nucleus": "155Gd"}, "method": {"name": "r²SCAN+rVV10", "program": "dft", "known_error": "In our tests its isomer shifts missed 17 measured ones by 0.02 mm/s on average, of a range of 0.7."}, "notes": ["The parameters are for atoms at rest. Velocities are for the γ ray of 86.5 keV. The coupling is eQVzz, for the ground level's tabulated quadrupole moment Q of +1270 mb (Stone, IAEA, INDC(NDS)-0833, 2021). A site's number counts its element's sites in the structure's order.", "The isomer shift is against a source in SmPd₃, from the density at the nucleus by a straight line that is fitted to the measured shifts of 17 sites. Thirteen of those sites are in closely related silicides, and none is in an oxide. In our tests on three metals, Vzz was 0.4 to 1.6 times the measured one.", "Spin–orbit coupling is left out, which can move the gradients at and beside Gd and I. In our tests it moved some heavy elements' by next to nothing, and Bi's in Bi₂Se₃ by over half.", "The gradients are those of the magnetic state, whose order, uneven filling of the orbitals or slight distortion can give a site a gradient or an asymmetry that the structure's symmetry forbids.", "The remaining notes are on the crystal's structure and ground state.", "The gap of a halide in r²SCAN+rVV10 is typically 25 to 35% too narrow, by our tests.", "With spin–orbit coupling a gap in r²SCAN+rVV10 is usually too narrow, so it needn't be nearer the real one than the gap without.", "r²SCAN+rVV10 can choose the wrong magnetic order, or give one to a crystal that really has none."], "structure": {"cell": {"a": 3.984, "c": 15.077}, "sites": [["Gd", "1a", 0, 0, 0], ["Gd", "1a", 0, 0, 0.4845], ["H", "1b", "1/3", "2/3", 0.4866], ["H", "1c", "2/3", "1/3", 0.9998], ["I", "1b", "1/3", "2/3", 0.1414], ["I", "1b", "1/3", "2/3", 0.8583], ["I", "1c", "2/3", "1/3", 0.6266], ["Br", "1c", "2/3", "1/3", 0.3606]], "relaxed_in": "r²SCAN+rVV10", "starting_structure": "a calculated one from the Open Quantum Materials Database"}, "values": {"sites": {"Gd1": {"isomer_shift_mm_per_s": 0.62, "quadrupole_coupling_mm_per_s": 2.75, "Vzz_1e21_V_per_m2": 6.24, "asymmetry": 0.01, "Vzz_axis": "along c"}, "Gd2": {"isomer_shift_mm_per_s": 0.63, "quadrupole_coupling_mm_per_s": 3.57, "Vzz_1e21_V_per_m2": 8.11, "asymmetry": 0.01, "Vzz_axis": "along c"}}, "mean_isomer_shift_mm_per_s": 0.63}, "ground_state": {"method": "r²SCAN+rVV10", "program": "dft", "energy_above_hull_meV_per_atom": 4, "magnetic_order": "antiferromagnetic"}, "notes_on_the_results": {"notes": ["No hyperfine field is given, since in our tests at Eu and Gd its contact part was 3 to 8 times the whole measured field."]}, "run_times": {"this_property": ["r²SCAN+rVV10 single point with electric field gradients (16 atoms, 144 k-points, spin-polarised): 2.0 min on 16 vCPUs (Intel Xeon)."]}}